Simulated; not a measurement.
{"step": "cyclo[C(CHCH3)CCCHCH]* → cyclo[C(CHCH2)CCCHCH]* + H*", "face": "NiSi₂(111)", "about": "Part of a network of reactions for the thermal atomic layer deposition of NiSi2 on itself. The slab was cut from the crystal at rev-vdW-DF2's lattice (a = 5.437 Å), and is 10.9 Å thick, with its lowest 50% of atoms held and Si outermost. In rev-vdW-DF2 it had the lowest surface energy of 18 endings of 9 low-index faces that aren't polar, each in its smallest cell, at chemical potentials midway between those of the film's equilibria with its two neighbouring solids. In rev-vdW-DF2's tests of this slab with Cl, CO and an adatom, a finer k-mesh than the energies' moved an energy of adsorption by up to 0.02 eV (2.5%), a wider cell (where the site was the same) by 0.009 eV (1.1%), and more held layers by 0.01 eV (1.2%), where the percentages are of those energies' mean size.", "method": "Plane-wave PAW DFT in our DFT code. rev-vdW-DF2 made the structures and vibrations, from starts that learned potentials proposed, and r²SCAN+rVV10, optB88-vdW and RPBE are single points on those structures. optB88-vdW is close kin to rev-vdW-DF2, so their agreement shows little, and RPBE has no dispersion, so it binds large fragments too weakly. A star marks what is adsorbed. Each fragment is alone in its cell on a clean face, where a film that grows is crowded and rough. Energies are electronic, with no zero-point energy unless they say so. The slab is Ni36Si72, with its lowest 54 atoms held, in a cell of 1.15 nm² by 27.5 Å, with a dipole correction. Its k-mesh is 2×2 shifted for structures and 3×3 shifted for energies, which are extrapolated from a Gaussian smearing of 0.2 eV. Each energy had a search for lower electronic states. rev-vdW-DF2's also tested for a magnet, and the other methods have spin only where it found one. Wavenumbers are with the slab held still, so by the reduced mass the stretch of a bond to one of its atoms is too low, by up to about half where that atom is much the lighter. Reactants and products are each at their lowest found, and apart, from runs that aren't among those timed here. Atoms count as bonded within 1.22 times the sum of their covalent radii plus 0.1 Å, and hollows of different stacking aren't told apart.", "search": "The learned potential PET-MAD began 18 scans and 40 guesses with the bonds half made, and refined the lowest, which it also tried at 24 other places. Another learned potential climbed from 32 copies of the lowest tops. DFT tried 4 of the lowest paths, and a lower one may exist. Moves between sites and conformers are taken to be faster than the step. One calculator jumped between all these structures, which is the likely cause of any warning on its trajectory's energy.", "known_errors": ["Against 15 barriers of small molecules on Ru, Rh, Ir and NiAl, derived from measurements (three are those of functionals that match molecular beams, one of them RPBE), the mean absolute error was 0.41 eV (46% of the mean size) in rev-vdW-DF2, 0.50 (55%) in r²SCAN+rVV10, 0.35 (39%) in optB88-vdW and 0.16 (18%) in RPBE. On average rev-vdW-DF2 put the 7 from the gas 0.56 eV (77%) too low, the 5 splittings on the surface 0.29 eV (31%) too low and the 3 recombinations 0.28 eV (22%) too high. In rev-vdW-DF2, 29 differences between them of over 0.2 eV (0.87 on average) were 58% off, and 86% had the right sign. So rev-vdW-DF2 missed our pass mark (0.2 eV and 25%, with differences under 50% off and 85% right in sign). RPBE met it. Trends between faces are barely tested. No measured case had a halogen, a precursor or a large ligand, or was on Mo or a silicide.", "A random 162 steps were searched again on PET-MAD alone, about three times as hard and from another seed. In rev-vdW-DF2 its top was over 0.1 eV lower (about 14% of a typical barrier) in 24, and that much higher in 11. Only 10 of the lower ones were converged saddles that lead to the products, and those were at most 0.5 eV lower.", "As a test of the program alone, VASP made r²SCAN+rVV10 single points on the same structures for 1099 steps of smaller fragments without spin. Its barriers differed from our DFT code's by a mean 0.004 eV (0.6% of their mean size), and by at most 0.03."], "outcome": "The top is a saddle that was converged on DFT's forces, with a negative curvature along its mode. DFT relaxations from its two sides gave the structures before and after it. Those could stop at 0.05 eV/Å, so either may be a shelf and no true minimum.", "top_above_the_reactants_eV": {"rev-vdW-DF2": 1.12, "r²SCAN+rVV10": 1.21, "optB88-vdW": 1.06, "RPBE": 0.99, "range": "0.22 eV, 20% of their mean size (0.15 eV without RPBE)"}, "reaction_energy_eV": {"rev-vdW-DF2": 0.3, "r²SCAN+rVV10": 0.19, "optB88-vdW": 0.29, "RPBE": 0.41, "range": "0.22 eV, 74% of their mean size (0.11 eV without RPBE)", "signs": "agree"}, "rates": {"about": "By transition-state theory, at kT/h over the highest in free energy of the top and the two sides, with no tunnelling, diffusion or count of equivalent paths. Where two fragments meet, a constant is per site, and is to be multiplied by both coverages. The adsorbate's atoms vibrate harmonically on a rigid slab, with imaginary modes and those under 50 cm⁻¹ raised to that, which understates the entropy of what is loosely bound.", "°C": [200, 300, 400], "forward": {"rev-vdW-DF2_zero_point_change_to_the_top_eV": -0.18, "rev-vdW-DF2_prefactor_over_the_top_at_300_°C_per_s": "2.5e+13", "log10_rate_constant_per_s": {"rev-vdW-DF2": [3.2, 5.1, 6.4], "r²SCAN+rVV10": [2.3, 4.3, 5.7], "optB88-vdW": [3.9, 5.7, 6.9], "RPBE": [4.7, 6.3, 7.4], "range": [2.4, 2.0, 1.7], "range_without_RPBE": [1.6, 1.4, 1.2]}}, "backward": {"rev-vdW-DF2_zero_point_change_to_the_top_eV": -0.06, "rev-vdW-DF2_prefactor_over_the_top_at_300_°C_per_s": "3.8e+13", "log10_rate_constant_per_s": {"rev-vdW-DF2": [5.4, 6.9, 7.9], "r²SCAN+rVV10": [3.3, 5.1, 6.4], "optB88-vdW": [6.0, 7.4, 8.3], "RPBE": [8.0, 9.0, 9.8], "range": [4.7, 3.9, 3.4], "range_without_RPBE": [2.7, 2.3, 1.9]}}}, "in_rev-vdW-DF2": {"apart": {"cyclo[C(CHCH3)CCCHCH]*": "C to 1 Si (×3); C to 1 Ni and 1 Si (×2)", "cyclo[C(CHCH2)CCCHCH]*": "C to 1 Si (×2); C to 1 Ni and 1 Si (×2)", "H*": "H to 1 Si"}, "along_the_path": {"before": {"eV_against_the_top_on_the_structures_mesh": -0.76, "parting_C1–H3_Å": 1.1, "bonded": "C to 1 Ni and 1 Si (×2)"}, "top": {"eV_against_the_top_on_the_structures_mesh": 0.0, "parting_C1–H3_Å": 1.49, "bonded": "H to 1 Si; C to 1 Si; C to 1 Ni and 1 Si"}, "after": {"eV_against_the_top_on_the_structures_mesh": -0.36, "parting_C1–H3_Å": 2.77, "bonded": "H to 1 Si; C to 1 Si (×2); C to 1 Ni and 1 Si"}}, "at_the_top": {"bonds_to_the_slab_Å": {"H3–Si(s)": [1.69], "C8–Si(s)": [1.87], "C9–Si(s)": [1.89], "C9–Ni(s)": [2.18]}, "own_bonds_Å": {"C1–C5": 1.39, "C5–C7": 1.42, "C7–C8": 1.43, "C8–C9": 1.46, "C9–C10": 1.47, "C7–C12": 1.43, "C10–C12": 1.39}, "bader_charge_e": -1.76, "bader_charges_e": {"C1": -0.06, "C5": -0.01, "C7": -0.02, "C8": -0.73, "C9": -0.78, "C10": -0.09, "C12": -0.04}, "work_function_eV": {"clean": 4.74, "with_it": 4.43}, "d_band_centre_of_the_bonded_atoms_when_clean_eV": -2.67, "largest_move_of_a_slab_atom_Å": 0.11, "wavenumbers_cm-1": "894i 85 86 176 181 237 268 300 342 372 508 566 582 644 669 766 786 857 862 903 954 1003 1050 1062 1071 1128 1159 1252 1265 1276 1378 1410 1440 1545 3015 3033 3096 3102 3117", "structure_Å": "C1 0.00 0.00 3.11; H2 -0.48 -0.94 3.40; H3 -0.60 0.04 1.75; H4 -0.47 0.91 3.49; C5 1.36 0.01 2.80; H6 1.82 0.98 2.59; C7 2.11 -1.14 2.46; C8 3.13 -1.14 1.46; C9 3.57 -2.52 1.26; C10 2.76 -3.33 2.17; H11 2.90 -4.39 2.35; C12 1.92 -2.49 2.89; H13 1.25 -2.81 3.69; Si(s) -0.86 0.04 0.07; Si(s) 3.06 0.05 0.02; Ni(s) 2.90 -2.21 -0.79; Si(s) 4.88 -3.23 0.09"}}, "run_times": ["a search for a fragment's poses with the learned potential PET-MAD (121 atoms): 1,161 s on 16 vCPUs (AMD EPYC).", "a search for a step's saddles with the learned potential PET-MAD (121 atoms): 2,016 s on 16 vCPUs (Intel Xeon).", "rev-vdW-DF2 search for a saddle and its ends in our DFT code, with the learned potential PET-MAD choosing the steps, 2 runs (121 atoms): 547 to 1,028 s each on 16 vCPUs (AMD EPYC).", "rev-vdW-DF2 relaxation of a slab in our DFT code (108 atoms): 33 s on 16 vCPUs (AMD EPYC).", "rev-vdW-DF2 single point on a slab in our DFT code, with a search for lower electronic states, 3 runs (108 to 121 atoms): 26 to 407 s each on 16 vCPUs (AMD EPYC, Intel Xeon).", "r²SCAN+rVV10 single point on a slab in our DFT code, with a search for lower electronic states, 2 runs (108 to 121 atoms): 128 to 706 s each on 16 vCPUs (AMD EPYC, Intel Xeon).", "optB88-vdW single point on a slab in our DFT code, with a search for lower electronic states, 2 runs (108 to 121 atoms): 47 to 147 s each on 16 vCPUs (AMD EPYC, Intel Xeon).", "RPBE single point on a slab in our DFT code, with a search for lower electronic states, 2 runs (108 to 121 atoms): 45 to 85 s each on 16 vCPUs (AMD EPYC).", "searches for saddles and their ends with a learned potential, and not DFT (121 atoms): 26 s on one shared H100.", "rev-vdW-DF2 force constants of an adsorbate by finite differences in our DFT code, 3 runs (121 atoms): 355 to 2,122 s each on 16 vCPUs (AMD EPYC, Intel Xeon)."]}